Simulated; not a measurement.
{"formula": "V5Ru6Ga", "space_group": "Cmmm", "property": "magnetocrystalline anisotropy and orbital moments", "method": {"name": "r²SCAN with spin–orbit coupling, in the projected form, by second variation, summed by tetrahedra", "program": "dft", "known_error": "On 20 ferromagnetic metals in our tests, given their measured structures and orders, it had the measured easy direction for 16 and the anisotropy constant within a factor of two for 10, but another order can reverse its sign. r²SCAN has no unique form for spins that can tilt. On 60 random magnets with small cells, in the DFT code but with smearing, older PAW data and coarser k-meshes, the spin–orbit part in its multicollinear form, which we trust less, differed from the projected form's by a median of 21%, and had the other sign for 6. In the projected form, second variation came within 10% of self-consistent runs for 56 of the 58 of those that had both."}, "notes": ["The anisotropy is for 0 K, and includes the dipolar energy. We haven't tested the orbital moments against measurements.", "An element's sites are numbered as they come in the structure.", "The remaining notes are on the crystal's structure and ground state.", "r²SCAN can give a metal moments that are too large, or that the real one lacks, and can choose the wrong order."], "caution": "Some of these results are doubtful; see the notes after them.", "structure": {"cell": {"a": 4.213, "b": 12.733, "c": 5.988}, "sites": [["V", "2a", 0, 0, 0], ["V", "4i", 0, 0.3294, 0], ["V", "4j", 0, 0.3351, 0.5], ["Ru", "4l", 0, 0.5, 0.2483], ["Ru", "8n", 0, 0.166, 0.2527], ["Ga", "2d", 0, 0, 0.5]], "relaxed_in": "r²SCAN", "starting_structure": "a calculated one from the Alexandria database"}, "values": {"anisotropy_constant_MJ_per_m3": 0.02, "anisotropy_energy_meV_per_magnetic_atom": 0.005, "easy_axis": "c", "hard_axis": "b", "direction_is_clear_of_the_k_point_error": false, "spin_magnetisation_T": 0.22, "orbital_moments_μB": {"spins along c": {"V2": -0.003, "V3": -0.009, "Ru1": 0.008, "Ru2": 0.011}, "spins along a": {"V2": -0.004, "V3": 0.001, "Ru1": 0.007, "Ru2": 0.011}}}, "ground_state": {"method": "r²SCAN", "program": "dft", "energy_above_hull_meV_per_atom": 15, "magnetic_order": "ferromagnetic"}, "notes_on_the_results": {"notes": ["Spin–orbit coupling is added to the collinear state by second variation. In r²SCAN the spin moments within atomic spheres are V1 0.41, V2 0.95, V3 0.57, Ru1 −0.10, Ru2 −0.14 μB. The magnetic atoms are taken to be those of V2 and V3.", "The easiest direction comes out as c. Spins along a cost 0.0050 meV per magnetic atom more, and along b, the hardest, 0.0126. The barrier between the first two is K = 0.0200 MJ/m³, to within about 0.0234 from the k-points and how they are summed. K is too near its error, so which direction is easier isn't settled.", "In meV per magnetic atom, the energy along a less that along c is made of +0.0035 from spin–orbit coupling in second variation with smearing, +0.0020 from removing the smearing and −0.0005 from the dipolar fields between the atoms (without a sample's shape). Half the change in each element's spin–orbit energy is V +0.0050, Ru −0.0006, Ga −0.0003. That splits what two elements cause together equally between them, and would add up to the first part if second order were exact. The shares leave out what removing the smearing adds, so they are at best a rough guide to which element causes the anisotropy.", "Orbital moments are means over a site's atoms, projected on orthogonalised (Löwdin) atomic orbitals, in second variation, and positive where parallel to the atom's spin.", "The anisotropy field 2|K|/M would be 0.230 T and the hardness 0.73, but no field, magnetic hardness or energy product is given as a value, since K's sign isn't settled.", "The dipolar part is summed over the spin density of the run without spin–orbit coupling. It leaves out each atom's field on itself, taking an atom to be all the points that lie nearest to it.", "In its projected form, r²SCAN sees the spin density only along the direction that is being tested, so a tilt of the spins away from that direction has no exchange field.", "The finest k-mesh has 2,400 points. The directions' energies are summed on it by tetrahedra, which have no smearing but converge more slowly with the k-mesh. The density, the spin and orbital moments and the elements' shares have a Gaussian smearing of 0.1 eV. The PAW data and the cutoff, of 495 eV, are the defaults of the DFT code."]}, "run_times": {"this_property": ["r²SCAN single point (12 atoms, 300 k-points, spin-polarised): 53 s on 8 vCPUs (Intel Xeon).", "NumPy and SciPy, dipolar sum over the spin density: 9 s on 8 vCPUs (Intel Xeon).", "r²SCAN single point with force-theorem magnetic anisotropy, continued from the converged state (12 atoms, 300 k-points, 2,400-point k-mesh for the non-self-consistent bands, spin-polarised): 10 min on 8 vCPUs (Intel Xeon).", "Together these used 91 vCPU-minutes."]}}